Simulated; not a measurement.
{"formula": "CrTa2F12", "space_group": "P-1", "property": "lattice thermal conductivity", "of": {"temperature_K": 300}, "method": {"name": "the phonons' Boltzmann equation with three-phonon, four-phonon and isotope scattering but none by spins, and wave-like tunnelling between branches, on forces from r²SCAN+U+rVV10", "program": "The DFT code, phono3py 4.13 and FourPhonon 1.3, with our own scripts for the force constants", "known_error": "Our test against measurement left out runs that failed such a check."}, "notes": ["The crystal is taken as perfectly ordered, and any mixing of its elements on one kind of site, as in a solid solution, would usually lower the conductivity, and greatly if their masses differ widely.", "The forces are those of the ferromagnetic state that was calculated, at 0 K. Heat that the spins carry is left out, and so is their scattering of phonons. That scattering would lower the lattice's part, above all where the spins are disordered. In our test at 300 K, MnF₂, MnO and MnTe, and NiO and Fe₂O₃ with a U, came out at 0.7 to 1.4 times their measured conductivities, but Cr₂O₃ at 3.4 times.", "An element's sites are numbered in the order in which the structure lists them.", "Wavevectors q are in the reciprocal axes of the conventional cell.", "The values leave out spin–orbit coupling.", "The remaining notes are on the crystal's structure and ground state.", "In our tests on five chlorides and bromides, the gap in r²SCAN with a U was up to 1.5 eV too narrow. We have tested no fluoride, whose gap may be several eV too narrow.", "r²SCAN+U+rVV10 can choose the wrong magnetic order, or give one to a crystal that really has none."], "caution": "Some of these results are doubtful; see the notes after them.", "values": {"conductivity_W_per_m_K": null}, "structure": {"cell": {"a": 4.976, "b": 5.408, "c": 8.774, "alpha": 75.84, "beta": 87.84, "gamma": 63.07}, "sites": [["Cr", "1a", 0, 0, 0], ["Ta", "2i", 0.2239, 0.5175, 0.7232], ["F", "2i", 0.1891, 0.2595, 0.9237], ["F", "2i", 0.191, 0.2542, 0.2793], ["F", "2i", 0.1922, 0.2688, 0.6215], ["F", "2i", 0.2532, 0.7405, 0.8675], ["F", "2i", 0.2884, 0.746, 0.5475], ["F", "2i", 0.3514, 0.7116, 0.2144]], "relaxed_in": "r²SCAN+U+rVV10 (U = 1 eV on Cr)", "starting_structure": "a guess, made by putting other elements into another crystal's structure, and relaxing or resizing it with learned potentials"}, "ground_state": {"method": "r²SCAN+U+rVV10", "program": "dft", "energy_above_hull_meV_per_atom": 0, "magnetic_order": "ferromagnetic", "kind_of_order_is_decided_in_this_method": false}, "notes_on_the_results": {"notes": ["The conductivity isn't settled, since much of the heat would pass by tunnelling between modes, which this method overestimates in a crystal of weakly bound layers, chains or molecules.", "The solution itself came to 1.08 W/(m K), as a mean over directions. That and the figures below may be far off, and count as no values. The force constants were fitted to the forces in 142 randomly displaced supercells, with Born charges found by perturbation theory with PBEsol+U, on the crystal as relaxed in that, with a U of 2.8 eV on Cr.", "By direction, the solution came to 1.02 W/(m K) along a, 1.38 along b and 0.96 along c, and its principal values are 0.89, 0.97 and 1.38. The lowest lies 41° from the normal to a and b. The lowest isn't settled, since much of it is tunnelling between modes, which this method overestimates across weakly bound layers or chains.", "The heat capacity is 2.50 MJ/(m³ K). In displacements as large as classical thermal motion's, the cubic forces are 19% of the harmonic ones. The strongest bonds set that figure, which says little of a loosely held atom. Over all the modes, most of which carry little heat, the phonons' widths are on average 6.7% of their frequencies, and would be 4.1% without four-phonon scattering. Four-phonon collisions make 27% of the scattering of those that carry the heat.", "Half of the heat is carried by phonons below 37 cm⁻¹, and nine tenths below 269, in a spectrum that reaches 737 and whose widest gap runs from 385 to 435. Half is carried by free paths of over 4.9 nm, in modes that hold 1.6% of the heat capacity. Half is carried by phonons that are faster than 1.6 km/s, and half by those that live longer than 3.3 ps. These medians follow whichever modes still carry the heat, so more scattering can raise them.", "By frequency, in steps of 100 cm⁻¹ from zero, the shares of the heat are 77, 7, 7, 1, 1 and 4%, with 3% above 600. By branch, counted from the lowest at each wavevector, the first 6 carry 22, 23, 22, 3, 3 and 2%, and the other 39 together 25%.", "These are the 8 modes with the largest shares of the heat on this mesh of 495 wavevectors, each with its number of equivalent wavevectors, its frequency, speed and lifetime, and their joint share: branch 3 at q = (0, 1/9, 0), ×2, 25 cm⁻¹, 3.2 km/s, 14 ps, 2.8%; branch 3 at q = (1/11, 0, 0), ×2, 17 cm⁻¹, 2.7 km/s, 16 ps, 2.1%; branch 3 at q = (1/11, 1/9, 0), ×2, 22 cm⁻¹, 2.9 km/s, 11 ps, 1.9%; branch 1 at q = (1/11, 0, 0), ×2, 9 cm⁻¹, 2.1 km/s, 21 ps, 1.6%; branch 2 at q = (0, 1/9, 0), ×2, 14 cm⁻¹, 2.1 km/s, 17 ps, 1.4%; branch 3 at q = (0, 0, 1/5), ×2, 21 cm⁻¹, 2.5 km/s, 9.5 ps, 1.4%; branch 2 at q = (1/11, 0, 0), ×2, 13 cm⁻¹, 2.1 km/s, 17 ps, 1.4%; branch 3 at q = (1/11, 1/9, 1/5), ×2, 27 cm⁻¹, 2.9 km/s, 6.7 ps, 1.1%. The modes nearest Γ also stand for the longer waves that the mesh misses, so their shares, and those of the lowest frequencies, depend on the mesh. The four-phonon rates are sampled at random, so the lifetime and share of a mode that is scattered mostly that way can be far off.", "It would be 32% higher without four-phonon scattering, the same with one isotope of each element, and the same by relaxation times, which treat every collision as resisting the flow. Tunnelling between modes gives 34% of it, or 0.36 W/(m K), which is left out of the shares of the heat above. Our own correction for the longest sound waves, which phono3py's mesh samples poorly, gives 8% of the conductivity. In grains of 100 nm, whose walls scatter every phonon, it is 1.01 W/(m K), or 94% as much. That includes 0.36 W/(m K) of tunnelling, which was calculated again with the walls' scattering added to the modes' widths. Of the heat in those grains, tunnelling aside, half is carried below 41 cm⁻¹ and nine tenths below 303, and the lowest three branches carry 64%. Tunnelling isn't calculated again for the mean values without four-phonon scattering and with one isotope of each element, but is held at 0.36 W/(m K).", "By the fitted force constants, the lowest optical mode at Γ is 56 cm⁻¹, with 60% of its kinetic energy on Ta and 40% on F (11% on F4); and the lowest mode of the waves that double the cell, at q = (0, 0, 1/2), is 24 cm⁻¹, moving the atoms mostly along b, with 55% of its kinetic energy on Ta and 35% on F. Under 40 cm⁻¹ the fit can be off by tens of cm⁻¹, and can hide a weak instability. A mode can be low because its atoms are heavy, so these shares needn't show which atom is held most loosely.", "At 300 K its phonons are strongly damped. Heat then also shifts their frequencies, which is left out, and can change the value by a third or more.", "A separate calculation of its harmonic spectrum, by frozen waves, found no imaginary mode at its own wavevectors.", "The remaining notes are on the crystal's structure and ground state.", "The lowest calculated mixture of competing phases rests on the fitted energy of Cr, with which that metal's compounds are usually off by 0.1 eV for each of its atoms, and seldom by over 0.3. Alloys and other metal-rich compounds of Cr are left out in r²SCAN+U+rVV10, and one of them might lower the mixture.", "The magnetic order is undecided, since the lowest states are too close to rank with confidence."]}, "run_times": {"this_property": ["Drawing of randomly displaced supercells: 2 s on 4 vCPUs (AMD EPYC).", "r²SCAN+U+rVV10 single point, 146 runs (spin-polarised): from 16 s (45 atoms, 2×2×2 k-mesh) to 82 s (75 atoms, 12 k-points) on 16 vCPUs, summing to 80 min.", "PBEsol+U single point, 4 runs (15 atoms, spin-polarised): from 12 s (24 k-points, light settings) to 22 s (60 k-points) on 4 vCPUs (AMD EPYC), summing to 65 s.", "PBEsol+U search for the lowest filling of the orbitals, 2 runs (15 atoms, spin-polarised, light settings): 8 s (12 k-points) and 13 s (18 k-points) on 4 vCPUs (AMD EPYC).", "PBEsol+U relaxation, 3 runs (15 atoms, spin-polarised): from 15 s (48 k-points, 2 steps) to 32 s (60 k-points, 12 steps) on 16 vCPUs (AMD EPYC), summing to 78 s.", "PBEsol+U single point with band energies, 2 runs (15 atoms, 168 k-points, spin-polarised): 24 s (bands at 133 k-points) and 30 s (bands at 59 k-points) on 16 vCPUs (AMD EPYC).", "PBEsol+U DFPT permittivity and Born charges with their ground state (15 atoms, 75 k-points, further k-points of its own for the field's response, spin-polarised): 40 s on 16 vCPUs (AMD EPYC).", "phono3py and FourPhonon, phonon Boltzmann transport with three-phonon scattering and randomly sampled four-phonon processes, after a fit of force constants to given forces (15 atoms, 495 three-phonon q-points): 11 min on 16 vCPUs (AMD EPYC).", "Together these used 25 vCPU-hours."]}}